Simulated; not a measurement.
{"formula": "Th4GeAsS2", "space_group": "P2/m", "property": "orbital make-up of the electronic states", "method": {"name": "r²SCAN+rVV10, with Löwdin's projections of the states", "program": "our DFT code", "known_error": "In our tests on 61 crystals, our DFT code and VASP agreed within 0.05 eV on a centre and 1 point on a share nine times in ten, but another choice of orbitals often changes a share by 10 to 60% of itself, and typically moves a centre by 0.1 eV, or by 0.3 for an early metal's d and 0.7 for a metal's p."}, "notes": ["Our DFT code projects the states on free atoms' orbitals, made orthogonal by Löwdin's method, and our own script averages over energy, so counts and shares are approximate.", "A shell's centre is the mean energy of the middle 80% of its filled states, over all its element's atoms, and its marks are the means around their 10% and 90% points. Its count includes its share of the bonds, so a formally empty shell has one too.", "Energies are from the Fermi level, and states are counted down to −12 eV, or −17 for Th 6d, Ge 4s, Ge 4p, As 4s, As 4p and S 3p. A shell may have gaps between its marks, so its centre is a mean and needn't be a level. Weight in a distant band can pull a mark far out, and the centre too.", "Densities of states are of both spins, and are converged to about 5%, except beside narrow peaks and in dips. Those at the Fermi level are averaged over about 0.1 eV, so beside a steep edge they take in its tail.", "The rest of the states lies in shells that aren't named, such as most elements' outer s, or in no orbital, as between the atoms. Most metals' empty p shells aren't projected on, so their neighbours' counts and shares take in part of that weight.", "The d shell of Th is wide enough to take in part of the neighbours' states, so its weight in the filled states and at the Fermi level can be too high.", "The f shell of Th is empty in the free atom, so its count is mixed in from other states, and its weight in the filled states and at the Fermi level depends much on the projection.", "These states are calculated without spin–orbit coupling, which would split Th 5f and Th 6d."], "values": {"filled_shells": {"Th 6d": {"electrons_per_atom": 2.7, "centre_eV": -3.12, "lower_mark_eV": null, "upper_mark_eV": -0.5}, "Th 5f": {"electrons_per_atom": 0.6, "centre_eV": -1.85, "lower_mark_eV": -5.4, "upper_mark_eV": -0.2}, "Ge 4s": {"electrons_per_atom": 1.2, "centre_eV": -8.32, "lower_mark_eV": -8.5, "upper_mark_eV": -6.8}, "Ge 4p": {"electrons_per_atom": 2.9, "centre_eV": -2.05, "lower_mark_eV": -3.1, "upper_mark_eV": -1.2}, "As 4s": {"electrons_per_atom": 1.4, "centre_eV": -11.09, "lower_mark_eV": -11.2, "upper_mark_eV": -10.5}, "As 4p": {"electrons_per_atom": 3.6, "centre_eV": -3.21, "lower_mark_eV": -4.3, "upper_mark_eV": -2.4}, "S 3p": {"electrons_per_atom": 4.3, "centre_eV": -5.26, "lower_mark_eV": -5.8, "upper_mark_eV": -3.9}}, "states_at_the_fermi_level_per_eV_per_atom": 0.57, "mean_states_per_eV_per_atom_in_ranges_from_the_fermi_level": {"−1.5 to 0 eV": 0.4, "−0.3 to 0 eV": 0.55, "0 to 0.3 eV": 0.67, "0 to 1.5 eV": 0.98}, "shares_at_the_fermi_level_percent": {"Th 6d": 53, "Th 5f": 33, "Ge 4p": 3, "S 3p": 3, "As 4p": 1, "the rest": 7}, "states_at_the_fermi_level_per_eV_per_atom_of_its_element": {"Th 6d": 0.61, "Th 5f": 0.38, "Ge 4s": 0.002, "Ge 4p": 0.13, "As 4s": 0.002, "As 4p": 0.067, "S 3p": 0.058}}, "structure": {"cell": {"a": 7.113, "b": 4.183, "c": 7.251, "beta": 109.83}, "sites": [["Th", "2m", 0.2594, 0, 0.7557], ["Th", "2n", 0.258, 0.5, 0.2503], ["Ge", "1a", 0, 0, 0], ["As", "1f", 0, 0.5, 0.5], ["S", "1e", 0.5, 0.5, 0], ["S", "1g", 0.5, 0, 0.5]], "relaxed_in": "r²SCAN+rVV10", "starting_structure": "a calculated one from the Alexandria database"}, "ground_state": {"method": "r²SCAN+rVV10", "program": "our DFT code", "energy_above_hull_meV_per_atom": 3, "magnetic_order": "none"}, "notes_on_the_results": {"notes": ["Part of Th 6d lies far down, among the s bands, which pull its lower mark down to −8.7 eV, so that isn't given as a value.", "Within 1.5 eV of the Fermi level the density of states, per eV and atom and averaged over about 0.1 eV, is highest (2.48) at the upper end of that range. Within 1.5 eV of the Fermi level it is lowest (0.17) at the lower end of that range."]}, "run_times": {"this_property": ["Our DFT code, r²SCAN+rVV10 single point with density of states (8 atoms, 270 k-points, 1,600-point k-mesh for the density of states): 66 s on 16 vCPUs (Intel Xeon)."]}}